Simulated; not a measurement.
{"formula": "Cs3InS3", "space_group": "C2/m", "property": "band gap", "method": {"name": "HSE06, without phonons or spin–orbit coupling, but for the values that name the coupling", "program": "dft", "known_error": "In our tests on 150 semiconductors to which it gave 1 to 4 eV, HSE06 missed the measured gap by 0.3 eV on average, and was up to about 1 eV too narrow in ionic ones."}, "caution": "The crystal's structure or ground state is in some doubt; see the notes after the results.", "values": {"band_gap_eV": 3.49, "gap_type": "direct", "valence_top_at": "Γ", "conduction_bottom_at": "Γ", "least_direct_gap_eV": 3.49, "band_gap_with_spin_orbit_eV": 3.49}, "structure": {"cell": {"a": 9.286, "b": 13.685, "c": 8.323, "beta": 103.55}, "sites": [["Cs", "4g", 0, 0.1741, 0], ["Cs", "4h", 0, 0.2572, 0.5], ["Cs", "4i", 0.3847, 0, 0.1492], ["In", "4i", 0.1688, 0, 0.6523], ["S", "4i", 0.1036, 0, 0.3396], ["S", "8j", 0.2063, 0.3538, 0.2201]], "relaxed_in": "r²SCAN+rVV10", "starting_structure": "a calculated one, made by putting other elements into a structure from the Materials Project or the Crystallography Open Database and relaxing it with the learned potential PET-OMat"}, "ground_state": {"method": "r²SCAN+rVV10", "program": "dft", "energy_above_hull_meV_per_atom": 0, "band_gap_eV": 2.86, "magnetic_order": "none"}, "notes_on_the_results": {"notes": ["Spin–orbit coupling doesn't change the gap in r²SCAN on this structure, and so is taken not to change HSE06's.", "The remaining notes are on the crystal's structure and ground state.", "Learned potentials relaxed some other structures of this formula and put them higher, and DFT didn't calculate them, so one may still be lower."]}, "run_times": {"this_property": ["HSE06 single point with band energies (14 atoms, 3×3×3 k-mesh, bands at 5 k-points): 23 s on 32 vCPUs (Intel Xeon).", "r²SCAN single point (14 atoms, 3×3×3 k-mesh): 18 s on 4 vCPUs (Intel Xeon).", "r²SCAN single point (14 atoms, 84 k-points): 13 s on 16 vCPUs (Intel Xeon).", "r²SCAN single point with band energies (14 atoms, 3×3×3 k-mesh, bands at 75 k-points): 20 s on 16 vCPUs (Intel Xeon).", "r²SCAN single point with band energies (14 atoms, 3×3×3 k-mesh, bands at 5 k-points): 16 s on 4 vCPUs (Intel Xeon).", "r²SCAN+SOC single point with band energies (14 atoms, 3×3×3 k-mesh, with a search for the band edges over many further k-points): 10 s on 16 vCPUs (AMD EPYC).", "Together these used 26 vCPU-minutes.", "Of these, the runs added for a study of the band edges with spin–orbit coupling (methods run: r²SCAN, r²SCAN+SOC) used 14 vCPU-minutes.", "A calculation may also rest on runs that weren't added for it."]}}